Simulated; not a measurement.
{"formula": "VNiB3", "space_group": "Cmcm", "property": "magnetic moments under pressure", "method": {"name": "r²SCAN, from cells of slightly less and more volume with the shape and atoms relaxed, at 0 K", "program": "dft", "known_error": "In our tests of r²SCAN on three strongly magnetic metals, the net moment's fall with pressure was within 12% of the measured one in two of them, but three times too small in YFe₂, and in 29 crystals whose d ln m/d ln V was 1 or more, another meta-GGA found no magnetic order in half, and typically differed by a factor of two in the rest."}, "caution": "The crystal's structure or ground state is in some doubt; see the notes after the results.", "values": {"log_moment_slope_with_log_volume": 2.44, "hydrostatic_bulk_modulus_GPa": 284}, "structure": {"cell": {"a": 3.006, "b": 17.572, "c": 2.966}, "sites": [["V", "4c", 0, 0.0724, 0.25], ["Ni", "4c", 0, 0.7939, 0.25], ["B", "4c", 0, 0.3769, 0.25], ["B", "4c", 0, 0.4753, 0.25], ["B", "4c", 0, 0.6752, 0.25]], "relaxed_in": "r²SCAN", "starting_structure": "a calculated one from the Open Quantum Materials Database"}, "ground_state": {"method": "r²SCAN", "program": "dft", "energy_above_hull_meV_per_atom": 0, "magnetic_order": "antiferromagnetic", "kind_of_order_is_decided_in_this_method": false}, "notes_on_the_results": {"notes": ["With 2% less and more volume (steps of 0.02 in ln V), and the shape and atoms relaxed, in the same magnetic order, the pressure changes by +5.91 and −5.44 GPa, which is a bulk modulus of 284 GPa. Each 1% of volume changes a by 0.42%, b by 0.29% and c by 0.30%.", "The integral of the spin density's size, which is 0.05 μB per atom, changes by −5.02% when squeezed and by +4.76% when stretched, so d ln m/d ln V is 2.44.", "The remaining notes are on the crystal's structure and ground state.", "The magnetic order is undecided, since the lowest states are too close to rank with confidence. DFT often gives a metal weak moments that the real one lacks, so this one's may not be real."]}, "run_times": {"this_property": ["r²SCAN relaxation in a fixed cell, 6 runs (20 atoms, 528 k-points, spin-polarised): from 25 s (3 steps) to 40 s (4 steps) on 16 vCPUs (AMD EPYC), summing to 3.2 min."]}}